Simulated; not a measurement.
{"formula": "K2MgNp3O12", "space_group": "P-1", "property": "magnetic ground state among collinear orders", "method": {"name": "r²SCAN+U (U = 1 eV on Np)", "program": "dft", "known_error": "Our tests don't give its error for the magnetic order of a compound of Np or Pu, and it can choose the wrong order, or give one to a crystal that really has none."}, "notes": ["The moments are spins alone, and a site's is that within a sphere whose radius is about 0.4 of its atom's shortest bond.", "A label such as Np3 counts that element's sites, in the structure's order.", "The values with spin–orbit coupling rest on a further run, with no atom moved and the spins started along c. All the others leave it out. A small change in an actinide's spin doesn't show that the coupling matters little.", "The moments on neptunium are the spins alone, without the orbital moment, which opposes the spin and is usually as large or larger. The real moments on neptunium, and their order, may be quite different, or they may vanish.", "With spin–orbit coupling a gap in r²SCAN+U is usually too narrow, so it needn't be nearer the real one than the gap without.", "With a U, an order of the f orbitals can distort a crystal far more than it really does."], "caution": "Some of these results are doubtful; see the notes after them.", "values": {"magnetic_order": "ferromagnetic", "kind_of_order_is_decided_in_this_method": false, "net_moment_μB_per_formula_unit": 1.0, "magnetisation_T": 0.037, "site_moments_μB": {"Np3": 0.91, "O5": -0.04, "O6": -0.04}, "with_spin_orbit": {"sizes_of_spin_moments_μB": {"Np": {"from": 0.0, "to": 0.84}}, "net_spin_moment_μB_per_formula_unit": 0.94}, "without_it_on_the_same_k_points": {"sizes_of_spin_moments_μB": {"Np": {"from": 0.0, "to": 0.91}}, "net_spin_moment_μB_per_formula_unit": 1.0}, "list_of_orders": [{"order": "spins opposed in all of the Np3–Np3 pairs at 7.35 Å, all at 7.42 Å and all at 7.47 Å", "energy_meV_per_magnetic_atom": 0.0}, {"order": "parallel spins", "energy_meV_per_magnetic_atom": 0}, {"order": "spins opposed in none of the Np3–Np3 pairs at 7.35 Å, none at 7.42 Å and all at 7.47 Å", "energy_meV_per_magnetic_atom": 0.1}, {"order": "spins opposed in all of the Np3–Np3 pairs at 7.35 Å, all at 7.42 Å and none at 7.47 Å", "energy_meV_per_magnetic_atom": 0.1}]}, "structure": {"cell": {"a": 7.348, "b": 7.424, "c": 7.471, "alpha": 64.45, "beta": 64.71, "gamma": 64.73}, "sites": [["K", "2i", 0.4883, 0.6722, 0.698], ["Mg", "1a", 0, 0, 0], ["Np", "1b", 0, 0, 0.5], ["Np", "1c", 0, 0.5, 0], ["Np", "1d", 0.5, 0, 0], ["O", "2i", 0.0556, 0.0583, 0.6852], ["O", "2i", 0.0705, 0.6832, 0.0499], ["O", "2i", 0.0719, 0.6639, 0.7005], ["O", "2i", 0.3019, 0.9357, 0.3467], ["O", "2i", 0.3137, 0.9486, 0.9308], ["O", "2i", 0.3345, 0.3135, 0.9439]], "relaxed_in": "r²SCAN+U (U = 1 eV on Np)", "starting_structure": "a calculated one from the Alexandria database"}, "ground_state": {"method": "r²SCAN+U", "program": "dft", "energy_above_hull_meV_per_atom": 89}, "notes_on_the_results": {"notes": ["By their coarse meshes of k-points, the list's energies can be several meV off.", "The crystal's relaxation moved far from the starting structure.", "The crystal's relaxation began in space group R-3m with 18 atoms in the primitive cell, and didn't keep that symmetry.", "The magnetic order is undecided, since the lowest states are too close to rank with confidence. One of them has opposed spins and no net moment, and the values are for another. The spins lie 7.3 Å or more apart and hardly couple, so they would be paramagnetic at all but the lowest temperatures.", "This is the lowest state found from nine collinear starts. The list's distances and energies, per magnetic atom, are from rougher runs with fewer k-points, on the structure relaxed from parallel spins. With the full k-points, and relaxed only where that promised a gain, the best other state lies within 0.1 meV per magnetic atom of it. The list leaves out further states, from +0.1 up. The atoms that count as magnetic here are 1/3 of the Np.", "The electrons with a U may settle in several states, and this is the lowest that a search found in this cell. The orbitals with a U have less symmetry than the starting structure, and the atoms were free to follow."]}}